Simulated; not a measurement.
{"formula": "AgCdInSe3", "space_group": "Cm", "property": "surface energy and band edges", "of": {"face": "(0 1 0)", "termination": "AgCdInSe3, with AgCdInSe3 at 2.13 Å beneath it as cut"}, "method": {"name": "r²SCAN+rVV10 on a slab, with HSE06 for the band edges that are marked so", "program": "dft", "known_error": "In our tests on ten faces, ionisation energies were on average 0.4 eV off in HSE06 and 0.8 in r²SCAN, and up to 1.1 and 1.7 too low (MgO), and seven faces' affinities 0.3 and 0.4 eV off on average, and up to 0.9 and 1.2; the surface energy is untested."}, "notes": ["The cut breaks 2.5 Ag–Se (2.61 Å), 2.5 Cd–Se (2.64 Å) and 2.5 In–Se (2.65 Å) bonds per nm², for the two new faces together.", "The slab is bare and stoichiometric. A learned potential (PET-OMat) chose its cut and starting positions, from which r²SCAN+rVV10 relaxed it, with its middle held. A reconstruction may have been missed.", "The remaining notes are on the crystal's structure and ground state.", "r²SCAN+rVV10 puts Cu's and Ag's filled d levels too high, so such a compound's gap is typically 0.6 to 1.1 eV too narrow, and can close."], "structure": {"cell": {"a": 14.222, "b": 4.262, "c": 6.125, "beta": 115.62}, "sites": [["Ag", "2a", 0, 0, 0], ["Cd", "2a", 0.3344, 0, 0.3319], ["In", "2a", 0.6626, 0, 0.6458], ["Se", "2a", 0.1652, 0, 0.9042], ["Se", "2a", 0.4988, 0, 0.2459], ["Se", "2a", 0.831, 0, 0.5826]], "relaxed_in": "r²SCAN+rVV10", "starting_structure": "a calculated one, made by putting other elements into a structure from the Materials Project or the Crystallography Open Database and relaxing it with the learned potential PET-OMat", "slab": {"atoms": 48, "thickness_A": 17.0, "surface_cell": {"a": 6.13, "b": 12.82, "gamma": 90.1}}}, "values": {"surface_energy_J_per_m2": 0.44, "ionisation_energy_eV": 5.4, "electron_affinity_eV": 5.22, "ionisation_energy_hse06_eV": 5.74, "electron_affinity_hse06_eV": 5.0, "gap_at_face_eV": 0.18, "tensile_surface_stress_averaged_over_directions_N_per_m": 0.5, "outer_atoms_move_out_from_slab_middle_A": {"Ag": -0.65, "Se": {"least": 0.04, "greatest": 0.5}, "Cd": -0.57, "In": -0.57}}, "ground_state": {"method": "r²SCAN+rVV10", "program": "dft", "energy_above_hull_meV_per_atom": 14, "magnetic_order": "none"}, "run_times": {"this_property": ["The learned potential PET-OMat, first guess at the structure, which DFT may not use (6 atoms): 8 s on 4 vCPUs (AMD EPYC).", "The learned potential PET-OMat, screening and relaxations of candidate slabs, 5 runs (at most 128 atoms): from 29 s (1 face) to 3.1 min (15 faces) on 16 vCPUs, summing to 6.4 min.", "r²SCAN+rVV10 relaxation in a fixed cell, 2 runs (8 k-points, cell with vacuum, 5 steps): 32 s (30 atoms) and 82 s (48 atoms) on 16 vCPUs (AMD EPYC).", "r²SCAN+rVV10 single point, 27 runs: from 16 s (18 atoms, 35 k-points, cell with vacuum) to 4.8 min (72 atoms, 36 k-points, cell with vacuum) on 16 vCPUs, summing to 42 min.", "r²SCAN+rVV10 single point, 5 runs (6 atoms): from 22 s (196 k-points) to 38 s (210 k-points) on 4 vCPUs, summing to 2.5 min.", "r²SCAN+rVV10 single point with band energies (48 atoms, 15 k-points, bands at 17 k-points, cell with vacuum): 2.5 min on 16 vCPUs (AMD EPYC).", "r²SCAN+rVV10 single point with band energies (6 atoms, 135 k-points, bands at 1 k-point): 18 s on 4 vCPUs (AMD EPYC).", "HSE06 single point with band energies, 2 runs (6 atoms, 135 k-points): 25 s (bands at 1 k-point) and 30 s (bands at 5 k-points) on 16 vCPUs (AMD EPYC).", "HSE06 single point, 2 runs: 67 s (6 atoms, 135 k-points) and 16 min (30 atoms, 6 k-points, cell with vacuum) on 16 vCPUs (AMD EPYC).", "Together these used 19 vCPU-hours.", "These runs were for 8 cuts of its faces together."]}}